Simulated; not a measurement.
{"formula": "Ta4FeRh", "space_group": "P4/mcc", "property": "magnetic moments under pressure", "method": {"name": "r²SCAN, from cells of slightly less and more volume with the shape and atoms relaxed, at 0 K", "program": "dft", "known_error": "In our tests of r²SCAN on three strongly magnetic metals, the net moment's fall with pressure was within 12% of the measured one in two of them, but three times too small in YFe₂, and in 29 crystals whose d ln m/d ln V was 1 or more, another meta-GGA found no magnetic order in half, and typically differed by a factor of two in the rest."}, "notes": ["The values leave out spin–orbit coupling.", "The remaining notes are on the crystal's structure and ground state.", "r²SCAN puts the magnetic metals Cr, Fe and Co too low in energy beside many of their compounds, so one that has been made can seem unstable, most of all where that element is among its competing phases.", "r²SCAN can give a metal moments that are too large, or that the real one lacks, and can choose the wrong order."], "values": {"log_moment_slope_with_log_volume": 4.7, "hydrostatic_bulk_modulus_GPa": 222}, "structure": {"cell": {"a": 6.202, "c": 5.085}, "sites": [["Ta", "8m", 0.1525, 0.3336, 0], ["Fe", "2a", 0, 0, 0.25], ["Rh", "2c", 0.5, 0.5, 0.25]], "relaxed_in": "r²SCAN", "starting_structure": "a calculated one from the Alexandria database"}, "ground_state": {"method": "r²SCAN", "program": "dft", "energy_above_hull_meV_per_atom": 108, "magnetic_order": "ferromagnetic"}, "notes_on_the_results": {"notes": ["With 2% less and more volume (steps of 0.02 in ln V), and the shape and atoms relaxed, in the same magnetic order, the pressure changes by +4.62 and −4.25 GPa, which is a bulk modulus of 222 GPa. Each 1% of volume changes a by 0.36% and c by 0.28%.", "The integral of the spin density's size, which is 0.35 μB per atom, changes by −9.36% when squeezed and by +9.44% when stretched, so d ln m/d ln V is 4.70. The net moment changes by −0.028 and +0.025 μB per formula unit."]}, "run_times": {"this_property": ["r²SCAN relaxation in a fixed cell, 7 runs (12 atoms, 432 k-points, spin-polarised): from 26 s (2 steps) to 63 s (4 steps) on 16 vCPUs (Intel Xeon), summing to 4.5 min."]}}